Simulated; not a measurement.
{"formula": "TlLa2IO8", "space_group": "C2/m", "property": "effective masses", "method": {"name": "r²SCAN without spin–orbit coupling or phonons, as the bare bands' conductivity masses, averaged over each edge's carriers at 300 K", "program": "The DFT code and BoltzTraP2 26.3.1", "known_error": "In our tests against HSE06 with spin–orbit coupling, r²SCAN's mean masses were 8% off for the electrons of 12 semiconductors and 13% off for the holes of nine, which were mostly too light."}, "notes": ["A carrier's mass is the harmonic mean over directions.", "The distance to the next band is the least at one k-point, among the states within 0.1 eV of the edge.", "Spin–orbit coupling on its heavy atoms can change the masses markedly.", "The remaining notes are on the crystal's structure and ground state.", "The gap in r²SCAN is typically 20 to 30% too narrow, by our tests."], "values": {"electron_mass_mₑ": 0.6, "electron_masses_by_direction_mₑ": {"at 7° from a": 0.35, "at 7° from the normal to the ab plane": 0.83, "along b": 1.1}, "electron_density_of_states_mass_mₑ": 0.66, "effective_density_of_conduction_states_at_300_K_per_cm3": 1.3e+19, "conduction_bottom_at": "Γ", "distance_to_the_next_conduction_band_eV": 1.72, "hole_mass_mₑ": 2.9, "hole_masses_by_direction_mₑ": {"at 9° from [10−1]": 1.9, "along b": 2.5, "at 15° from [101]": 8.6}, "hole_density_of_states_mass_mₑ": 3.3, "effective_density_of_valence_states_at_300_K_per_cm3": 1.5e+20, "valence_top_at": "Γ", "distance_to_the_next_valence_band_eV": 0.27}, "structure": {"cell": {"a": 6.714, "b": 7.244, "c": 7.511, "beta": 92.47}, "sites": [["Tl", "2a", 0, 0, 0], ["La", "4i", 0.4526, 0, 0.7405], ["I", "2c", 0, 0, 0.5], ["O", "4i", 0.2726, 0, 0.4603], ["O", "4i", 0.2952, 0, 0.0212], ["O", "8j", 0.0457, 0.1757, 0.6847]], "relaxed_in": "r²SCAN", "starting_structure": "a calculated one from the Alexandria database"}, "ground_state": {"method": "r²SCAN", "program": "dft", "energy_above_hull_meV_per_atom": 69, "magnetic_order": "none"}, "run_times": {"this_property": ["r²SCAN single point with band energies, 5 runs (12 atoms, 75 k-points): from 7 s (bands at 88 k-points) to 14 s (bands at 320 k-points) on 16 vCPUs (AMD EPYC), summing to 45 s.", "BoltzTraP2, band interpolation and Boltzmann transport (12 atoms, 3 bands, 530 irreducible k-points): 5 s on 4 vCPUs (AMD EPYC).", "Together these used 12 vCPU-minutes."]}}